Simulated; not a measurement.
{"material": "amorphous As₃₂Ge₃₂Se₃₆", "family": "selector and phase-change alloys", "design": {"base": "Se", "second": "Ge", "second_percent": 32, "third": "As", "third_percent": 32, "fourth": null, "fourth_percent": 0}, "nominal_atomic_percent": {"As": 32.0, "Ge": 32.0, "Se": 36.0}, "method": "One cell of this glass, which learned potentials quenched from the melt and DFT then relaxed. One cell's values scatter about the glass's. The melts were cooled under a load, which was chosen to bring six trial glasses near their measured densities. So fast a quench leaves more disorder than a real glass has, and the composition may really crystallise or unmix. The cells were relaxed in r²SCAN+rVV10 at one k-point, without spin, first by VASP and then more tightly by our DFT code, which moved this cell's atoms by up to 0.63 Å. The density, the neighbours, the spectrum and HSE06's levels are our DFT code's, of the cells as it left them. The moduli, the formation energy and any dielectric constant are VASP's, of the cells as VASP had left them. A cell counts as relaxed if no force is over 0.15 eV/Å. A learned potential proposes how the ions follow a strain or a field, and directions in which it slides are pinned. That can leave one cell's modulus a fifth too high. The moduli are Voigt's averages, an upper bound. Neighbours are counted within 0.4 Å of the sum of their covalent radii but not across four-membered rings, and their means are over the atoms. The mean bond length averages each kind of bond's median. The formation energy is from the elements' crystals and molecules, whose runs had their own cutoff and k-meshes, with no correction. The electrons' responses are plain r²SCAN's. The spectrum is our DFT code's, of independent electrons on a 2×2×2 mesh, with the empty bands raised by HSE06's shift. Tauc's line is fitted where α is 100,000 to 400,000 per cm. The index is at 1550 nm, from that spectrum alone. The index leaves out the defects' absorption, below the Tauc gap or under 0.25 eV in r²SCAN. From that cut up to the foot of the range of Tauc's fit, or to 0.2 eV above the cut if that is higher, ε₂ is capped by a curve of Tauc's form, (1 − cut/E)², which is scaled to meet the spectrum there, so that ε₂ falls to zero with no step. That shape is a choice. The cut, and the share of ε₂ that the cap keeps, are the whole glass's. A nearly gapless cell's index can be a fifth from the others'.", "check_against_measurements": {"summary": "Against measurements on chalcogenide films and glasses, this method's mean error, and its root-mean-square error in a change, were: density 3% low and 4% (32 cases, and 1 with no value); Young's modulus 14% low and 20% (32 cases); index 7% high and 11% (18 cases); dielectric constant κ 4% high and 24% (8 cases, and 2 with no value); Tauc gap 22% low and 29% (27 cases). Over amorphous materials of all sorts, they were 1% high and 2% for 50 bond lengths, and 1% high and 13% for 53 coordination numbers. Between like materials the Tauc gap did no better than predicting no change. There were too few cases to judge dielectric constant κ. No formation energy or thermal conductivity was compared. The check didn't have the cap on the spectrum, or our DFT code's relaxation, spectra and levels, so the errors with those are untested.", "properties": {"density": {"bar": "met", "least_change_taken_as_resolved": "10%"}, "Young's modulus": {"bar": "missed, with an error in a change of 20%, against a bar of 13% and 44% for predicting no change", "least_change_taken_as_resolved": "22%"}, "refractive index": {"bar": "missed, with an error in a change of 11%, against a bar of 3.5% and 22% for predicting no change", "least_change_taken_as_resolved": "13%"}, "mean bond length": {"bar": "missed, with an error in a change of 2.7% among films, against a bar of 2% and 22% for predicting no change", "least_change_taken_as_resolved": "4%"}, "mean coordination number": {"bar": "missed, with an error in a change of 13% (15% among films), against a bar of 10% and 69% for predicting no change", "least_change_taken_as_resolved": "17%"}}, "failed": {"Tauc gap, between like materials": "an error in a change of 29%, against a bar of 9% and 24% for predicting no change"}}, "atoms_in_the_cell": {"As": 32, "Ge": 32, "Se": 36}, "density_g_per_cm3": 4.848, "youngs_modulus_gpa": null, "mean_coordination": 2.98, "mean_bond_length_angstrom": 2.447, "formation_energy_ev_per_atom": -0.039, "refractive_index": 3.536, "tauc_gap_ev": 0.839, "bulk_modulus_gpa": null, "shear_modulus_gpa": null, "hse06_gap_between_levels_at_gamma_ev": 0.615, "failures": ["It gave no response to a field. As VASP had left it, its gap in r²SCAN is under 0.25 eV, which is too narrow for a finite field."], "structure_from_the_learned_potential": {"cubic_cell_side_angstrom": 13.772, "positions_angstrom": {"As": [[2.432, 11.81, 7.093], [1.36, 12.112, 9.3], [1.212, 6.334, 12.228], [3.522, 8.678, 0.772], [13.102, 7.224, 11.044], [1.119, 3.898, 12.608], [1.926, 6.752, 0.798], [1.655, 0.185, 6.085], [3.152, 5.461, 5.97], [10.448, 1.811, 8.136], [1.583, 3.901, 4.809], [6.278, 1.322, 12.31], [0.937, 9.835, 10.327], [11.83, 0.607, 11.978], [10.0, 11.198, 6.313], [0.965, 0.386, 13.736], [3.976, 2.682, 8.47], [0.135, 3.422, 6.721], [5.375, 0.63, 8.985], [11.194, 6.159, 12.002], [6.746, 7.039, 5.994], [3.019, 6.121, 10.545], [13.743, 3.825, 10.406], [0.324, 1.405, 9.935], [11.469, 3.668, 11.423], [6.991, 2.072, 0.816], [11.899, 5.987, 4.636], [0.359, 5.795, 3.665], [4.966, 5.507, 11.969], [5.005, 7.091, 2.085], [4.916, 2.923, 6.16], [11.955, 6.065, 0.602]], "Ge": [[6.466, 12.642, 11.41], [9.588, 10.647, 10.62], [6.131, 7.676, 11.738], [6.79, 1.908, 7.428], [3.101, 8.593, 10.179], [5.052, 6.022, 4.441], [4.005, 5.425, 0.535], [7.318, 7.029, 1.144], [3.853, 0.927, 5.122], [2.856, 13.383, 1.363], [11.03, 3.684, 4.726], [1.547, 7.165, 5.328], [12.634, 3.854, 13.595], [12.212, 1.676, 5.823], [4.926, 3.259, 1.591], [1.725, 1.842, 7.94], [12.665, 5.669, 6.941], [2.118, 9.677, 2.598], [11.996, 2.006, 1.46], [9.805, 5.239, 1.396], [4.76, 12.489, 7.454], [9.792, 0.973, 10.463], [12.122, 12.534, 3.752], [5.326, 6.404, 8.071], [9.49, 4.064, 7.834], [6.659, 12.276, 1.18], [2.112, 0.83, 11.586], [7.574, 9.675, 9.431], [5.8, 10.218, 7.779], [9.369, 10.757, 2.949], [13.744, 11.908, 13.408], [12.631, 11.023, 1.74]], "Se": [[10.009, 3.043, 2.572], [1.975, 12.034, 3.107], [8.171, 12.262, 13.158], [7.589, 8.734, 13.293], [6.763, 0.413, 2.531], [10.945, 5.803, 8.613], [13.629, 8.966, 2.37], [8.393, 2.457, 11.661], [9.799, 13.039, 3.519], [10.752, 0.32, 0.353], [7.927, 5.07, 13.665], [3.884, 2.337, 12.193], [1.501, 10.225, 12.657], [8.827, 0.855, 6.679], [3.222, 12.745, 10.636], [8.952, 4.442, 5.584], [4.509, 12.162, 0.136], [10.087, 9.385, 4.737], [3.917, 8.659, 7.916], [9.972, 9.611, 8.227], [4.872, 9.665, 11.351], [8.951, 6.919, 2.853], [7.031, 10.454, 2.644], [5.399, 12.888, 5.178], [6.208, 4.127, 3.446], [7.256, 3.967, 8.663], [2.876, 9.04, 4.743], [12.386, 11.842, 6.066], [7.347, 7.257, 9.642], [8.494, 12.8, 9.766], [6.409, 9.419, 5.643], [12.262, 12.037, 11.544], [10.542, 10.185, 0.975], [3.267, 1.633, 2.731], [0.289, 7.536, 7.361], [13.212, 0.96, 3.358]]}}, "structure_relaxed_by_dft": {"cubic_cell_side_angstrom": 13.735, "positions_angstrom": {"As": [[2.461, 11.765, 6.831], [1.234, 11.944, 8.981], [1.063, 6.471, 12.335], [3.052, 9.095, 0.601], [12.918, 7.462, 11.182], [1.156, 4.013, 12.699], [1.826, 6.934, 0.897], [1.75, 0.19, 5.897], [3.259, 5.435, 5.9], [10.554, 1.578, 8.026], [1.755, 3.805, 4.741], [6.301, 1.889, 11.853], [0.803, 9.632, 9.509], [11.926, 0.362, 11.86], [9.633, 11.051, 6.856], [0.886, 0.156, 13.587], [3.91, 2.643, 8.428], [0.173, 3.238, 6.512], [5.258, 0.565, 8.92], [11.042, 6.019, 11.656], [6.88, 6.839, 6.051], [2.855, 6.286, 10.649], [0.314, 3.843, 10.36], [0.35, 1.402, 9.899], [11.668, 3.622, 11.098], [6.958, 2.179, 0.486], [11.94, 5.779, 4.429], [0.469, 5.591, 3.526], [4.781, 5.658, 12.053], [4.977, 7.329, 2.301], [4.955, 2.93, 6.182], [11.758, 6.01, 0.304]], "Ge": [[6.309, 13.076, 11.424], [9.197, 10.788, 11.362], [5.924, 7.798, 11.793], [6.797, 1.87, 7.496], [2.965, 8.69, 9.988], [5.179, 5.945, 4.369], [3.951, 5.668, 0.727], [7.173, 7.017, 1.291], [3.958, 0.982, 4.991], [2.829, 13.336, 1.263], [10.987, 3.499, 4.515], [1.598, 7.059, 5.178], [12.541, 3.791, 13.378], [12.408, 1.488, 5.193], [4.978, 3.377, 1.513], [1.706, 1.714, 7.851], [12.694, 5.483, 6.753], [1.855, 9.776, 2.621], [11.928, 2.085, 1.299], [9.689, 5.236, 1.305], [4.799, 12.412, 7.284], [9.933, 0.888, 10.404], [12.06, 12.142, 4.814], [5.394, 6.321, 8.131], [9.574, 3.824, 7.79], [6.622, 12.191, 1.22], [2.074, 0.614, 11.521], [7.646, 9.635, 9.54], [5.92, 10.133, 7.745], [9.422, 11.017, 3.07], [13.616, 11.576, 13.463], [12.511, 11.306, 1.996]], "Se": [[9.884, 2.969, 2.379], [1.942, 12.124, 3.125], [8.096, 12.392, 13.091], [7.341, 8.795, 13.42], [6.858, 0.516, 2.287], [10.997, 5.642, 8.439], [13.378, 9.031, 2.519], [8.856, 2.473, 11.736], [9.934, 13.176, 3.866], [10.948, 0.146, 0.365], [7.772, 5.17, 13.594], [3.708, 1.975, 12.491], [1.49, 9.962, 12.654], [8.742, 0.718, 6.713], [3.104, 12.539, 10.388], [8.982, 4.274, 5.545], [4.488, 12.007, 0.148], [10.556, 9.823, 4.874], [4.096, 8.493, 7.832], [9.766, 9.229, 8.398], [4.718, 9.763, 11.235], [8.952, 6.889, 2.859], [7.069, 10.54, 2.853], [5.557, 12.952, 5.06], [6.222, 3.946, 3.491], [7.382, 3.855, 8.749], [2.88, 8.955, 4.596], [11.68, 12.118, 7.407], [7.274, 7.232, 9.845], [8.437, 12.764, 9.876], [6.703, 9.215, 5.664], [12.272, 11.76, 11.4], [10.442, 10.262, 1.109], [3.356, 1.661, 2.571], [0.322, 7.368, 7.223], [13.555, 1.744, 2.976]]}}, "structure_as_vasp_had_left_it": {"cubic_cell_side_angstrom": 13.769, "positions_angstrom": {"As": [[2.397, 11.747, 6.997], [1.263, 12.082, 9.171], [1.074, 6.552, 12.383], [3.484, 8.818, 0.79], [12.913, 7.419, 11.194], [1.149, 4.073, 12.759], [2.009, 6.847, 0.918], [1.642, 0.121, 6.039], [3.134, 5.402, 6.119], [10.517, 1.61, 8.006], [1.715, 3.816, 4.817], [6.33, 1.936, 11.984], [0.949, 9.756, 10.141], [11.895, 0.486, 11.843], [9.735, 11.114, 6.785], [0.859, 0.159, 13.625], [3.88, 2.71, 8.414], [0.125, 3.296, 6.593], [5.241, 0.625, 8.959], [11.025, 6.044, 11.763], [6.891, 6.883, 6.052], [2.899, 6.244, 10.672], [0.262, 3.908, 10.428], [0.318, 1.47, 9.965], [11.661, 3.647, 11.196], [6.995, 2.148, 0.619], [11.966, 5.842, 4.478], [0.459, 5.634, 3.587], [4.903, 5.608, 11.935], [4.987, 7.201, 2.143], [4.875, 2.9, 6.131], [11.776, 6.035, 0.369]], "Ge": [[6.312, 13.181, 11.468], [9.221, 10.891, 11.412], [6.098, 7.751, 11.747], [6.742, 1.887, 7.452], [3.16, 8.628, 10.094], [5.017, 6.026, 4.524], [4.049, 5.499, 0.564], [7.289, 7.104, 1.189], [3.847, 0.886, 5.018], [2.801, 13.331, 1.26], [11.009, 3.556, 4.551], [1.565, 7.077, 5.282], [12.584, 3.825, 13.466], [12.361, 1.536, 5.337], [4.953, 3.3, 1.529], [1.671, 1.755, 7.916], [12.658, 5.556, 6.83], [2.015, 9.699, 2.57], [11.987, 2.084, 1.34], [9.703, 5.221, 1.336], [4.754, 12.435, 7.405], [9.887, 0.974, 10.4], [12.16, 11.938, 4.645], [5.499, 6.277, 8.136], [9.546, 3.862, 7.782], [6.625, 12.239, 1.233], [2.05, 0.745, 11.596], [7.706, 9.681, 9.527], [5.904, 10.156, 7.795], [9.461, 10.964, 2.988], [13.553, 11.656, 13.281], [12.612, 11.198, 1.846]], "Se": [[9.929, 2.97, 2.421], [1.978, 12.058, 3.101], [8.106, 12.497, 13.153], [7.666, 8.748, 13.241], [6.832, 0.47, 2.415], [10.941, 5.682, 8.497], [13.591, 8.931, 2.182], [8.822, 2.588, 11.708], [10.06, 13.1, 3.779], [10.94, 0.207, 0.327], [7.808, 5.122, 13.643], [3.688, 2.202, 12.364], [1.528, 10.167, 12.446], [8.713, 0.733, 6.687], [3.147, 12.716, 10.483], [8.968, 4.306, 5.535], [4.494, 12.069, 0.12], [10.562, 9.754, 4.806], [4.077, 8.486, 7.878], [9.861, 9.355, 8.395], [4.878, 9.748, 11.29], [8.959, 6.874, 2.884], [7.092, 10.516, 2.797], [5.491, 12.911, 5.178], [6.135, 4.101, 3.48], [7.344, 3.881, 8.719], [2.818, 8.999, 4.7], [11.83, 12.123, 7.254], [7.395, 7.24, 9.753], [8.418, 12.858, 9.904], [6.662, 9.276, 5.689], [12.144, 11.906, 11.296], [10.499, 10.181, 1.029], [3.331, 1.622, 2.544], [0.168, 7.512, 7.218], [13.515, 1.609, 3.081]]}}, "notes_on_the_results": {"why_null": "Values of youngs_modulus_gpa, bulk_modulus_gpa and shear_modulus_gpa that aren't known to be sound are left out."}, "run_times": ["melt and quench on a learned NEP in LAMMPS, and an anneal on PET-MAD-S 1.6, 6 runs (100 atoms): 907 to 1,303 s each on 4 vCPUs (AMD EPYC).", "r²SCAN+rVV10 relaxation in our DFT code, 6 runs (100 atoms): 60 to 188 s each on 8 vCPUs (AMD EPYC).", "r²SCAN optical spectrum and HSE06 levels in our DFT code, 6 runs (100 atoms): 100 to 127 s each on 16 vCPUs (AMD EPYC)."]}